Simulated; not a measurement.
{"formula": "BaGd2Sc2O7", "space_group": "P4_2/mnm", "property": "shifts of the vibrations at Γ with pressure", "method": {"name": "harmonic modes at Γ, from force constants by displacements in r²SCAN, in cells with 2% less and more volume, with the shape and atoms relaxed, in the same magnetic order", "program": "The DFT code, with our own scripts for the modes and their slopes", "known_error": "We haven't tested a magnet's slopes against measurement, but in 14 insulators without moments, half of 62 measured slopes, all under 10 cm⁻¹ per GPa, were met within 0.4."}, "notes": ["A Grüneisen parameter is −d ln ν/d ln V, and a slope is that times the frequency over the bulk modulus, both at zero pressure and 0 K.", "In our tests, two codes' Grüneisen parameters differed by up to 0.15 for lines above 170 cm⁻¹, and mostly by up to 0.4 for those from 90 to 150, and none under 90 was compared. For a line near 90 cm⁻¹ that pressure softens fast, they were −5.9 and −4.4.", "Polar modes are taken at their transverse frequencies.", "The magnetic order lowers the symmetry, and so splits some lines. Their means are given.", "The remaining notes are on the crystal's structure and ground state.", "The gap in r²SCAN is typically 20 to 30% too narrow, by our tests.", "r²SCAN can choose the wrong magnetic order, or give one to a crystal that really has none."], "caution": "The crystal's structure or ground state is in some doubt; see the notes after the results.", "structure": {"cell": {"a": 5.78, "c": 19.909}, "sites": [["Ba", "4f", 0.2387, 0.2387, 0], ["Gd", "8j", 0.2195, 0.2195, 0.1854], ["Sc", "8j", 0.2406, 0.2406, 0.3958], ["O", "4e", 0, 0, 0.0951], ["O", "4e", 0, 0, 0.3667], ["O", "4g", 0.2859, 0.7141, 0], ["O", "8h", 0, 0.5, 0.1171], ["O", "8j", 0.3207, 0.3207, 0.2876]], "relaxed_in": "r²SCAN", "starting_structure": "a calculated one from the Materials Project"}, "values": {"highest_mode_slope_cm-1_per_GPa": 6.3, "highest_mode_gruneisen_parameter": 1.3, "least_gruneisen_parameter_of_modes_from_50_cm-1": 0.53, "modes": [{"frequency_cm-1": 53, "symmetry": "Eg", "allowed_in": "Raman", "gruneisen_parameter": 0.8, "slope_cm-1_per_GPa": 0.3, "kinetic_energy_and_motion": "Gd 76%"}, {"frequency_cm-1": 55, "symmetry": "Eu", "allowed_in": "infrared", "gruneisen_parameter": 0.9, "slope_cm-1_per_GPa": 0.3, "kinetic_energy_and_motion": "Ba 58%, Gd 21%"}, {"frequency_cm-1": 82, "symmetry": "Eg", "allowed_in": "Raman", "gruneisen_parameter": 2.4, "slope_cm-1_per_GPa": 1.3, "kinetic_energy_and_motion": "Gd 49%, Ba 35%"}, {"frequency_cm-1": 84, "symmetry": "Eu", "allowed_in": "infrared", "gruneisen_parameter": 2.8, "slope_cm-1_per_GPa": 1.6, "kinetic_energy_and_motion": "Ba 71%, Gd 23%"}, {"frequency_cm-1": 86, "symmetry": "B2g", "allowed_in": "Raman", "gruneisen_parameter": 1.8, "slope_cm-1_per_GPa": 1.1, "kinetic_energy_and_motion": "Gd 77%"}, {"frequency_cm-1": 89, "symmetry": "B1g", "allowed_in": "Raman", "gruneisen_parameter": 1.5, "slope_cm-1_per_GPa": 0.9, "kinetic_energy_and_motion": "Ba 79%"}, {"frequency_cm-1": 91, "symmetry": "A2g", "allowed_in": "neither Raman nor infrared", "gruneisen_parameter": 1.9, "slope_cm-1_per_GPa": 1.1, "kinetic_energy_and_motion": "Ba 83%"}, {"frequency_cm-1": 97, "symmetry": "Eu", "allowed_in": "infrared", "gruneisen_parameter": 2.3, "slope_cm-1_per_GPa": 1.5, "kinetic_energy_and_motion": "Gd 56%, Ba 35%"}, {"frequency_cm-1": 99, "symmetry": "Eg", "allowed_in": "Raman", "gruneisen_parameter": 2.2, "slope_cm-1_per_GPa": 1.5, "kinetic_energy_and_motion": "Gd 43%, Ba 33%, O 17%"}, {"frequency_cm-1": 102, "symmetry": "B1u", "allowed_in": "neither Raman nor infrared", "gruneisen_parameter": 1.6, "slope_cm-1_per_GPa": 1.1, "kinetic_energy_and_motion": "Ba 71%"}, {"frequency_cm-1": 104, "symmetry": "A1g", "allowed_in": "Raman", "gruneisen_parameter": 2.0, "slope_cm-1_per_GPa": 1.4, "kinetic_energy_and_motion": "Ba 64%, Gd 28%"}, {"frequency_cm-1": 110, "symmetry": "B2g", "allowed_in": "Raman", "gruneisen_parameter": 2.5, "slope_cm-1_per_GPa": 1.9, "kinetic_energy_and_motion": "Ba 87%"}, {"frequency_cm-1": 115, "symmetry": "A1u", "allowed_in": "neither Raman nor infrared", "gruneisen_parameter": 2.0, "slope_cm-1_per_GPa": 1.5, "kinetic_energy_and_motion": "Gd 97%"}, {"frequency_cm-1": 116, "symmetry": "B1u", "allowed_in": "neither Raman nor infrared", "gruneisen_parameter": 1.9, "slope_cm-1_per_GPa": 1.5, "kinetic_energy_and_motion": "Gd 92%"}, {"frequency_cm-1": 117, "symmetry": "B1g", "allowed_in": "Raman", "gruneisen_parameter": 2.1, "slope_cm-1_per_GPa": 1.6, "kinetic_energy_and_motion": "Gd 91%"}, {"frequency_cm-1": 119, "symmetry": "Eu", "allowed_in": "infrared", "gruneisen_parameter": 7.5, "slope_cm-1_per_GPa": 6.0, "kinetic_energy_and_motion": "O 62%, Gd 32%"}, {"frequency_cm-1": 121, "symmetry": "A1g", "allowed_in": "Raman", "gruneisen_parameter": 2.2, "slope_cm-1_per_GPa": 1.8, "kinetic_energy_and_motion": "Gd 67%, Ba 31%"}, {"frequency_cm-1": 127, "symmetry": "A2g", "allowed_in": "neither Raman nor infrared", "gruneisen_parameter": 1.9, "slope_cm-1_per_GPa": 1.7, "kinetic_energy_and_motion": "Gd 76%"}, {"frequency_cm-1": 128, "symmetry": "Eg", "allowed_in": "Raman", "gruneisen_parameter": 7.3, "slope_cm-1_per_GPa": 6.3, "kinetic_energy_and_motion": "O 65%, Ba 24%"}, {"frequency_cm-1": 128, "symmetry": "B2u", "allowed_in": "neither Raman nor infrared", "gruneisen_parameter": 1.8, "slope_cm-1_per_GPa": 1.6, "kinetic_energy_and_motion": "Gd 94%"}, {"frequency_cm-1": 128, "symmetry": "A2u", "allowed_in": "infrared", "gruneisen_parameter": 2.2, "slope_cm-1_per_GPa": 1.9, "kinetic_energy_and_motion": "Ba 75%"}, {"frequency_cm-1": 138, "symmetry": "Eg", "allowed_in": "Raman", "gruneisen_parameter": 2.2, "slope_cm-1_per_GPa": 2.0, "kinetic_energy_and_motion": "Gd 72%, O 21%"}, {"frequency_cm-1": 141, "symmetry": "B1g", "allowed_in": "Raman", "gruneisen_parameter": 1.7, "slope_cm-1_per_GPa": 1.7, "kinetic_energy_and_motion": "O 87%"}, {"frequency_cm-1": 141, "symmetry": "Eu", "allowed_in": "infrared", "gruneisen_parameter": 3.3, "slope_cm-1_per_GPa": 3.2, "kinetic_energy_and_motion": "Gd 60%, O 36%"}, {"frequency_cm-1": 144, "symmetry": "A2u", "allowed_in": "infrared", "gruneisen_parameter": 1.8, "slope_cm-1_per_GPa": 1.8, "kinetic_energy_and_motion": "Gd 89%"}, {"frequency_cm-1": 147, "symmetry": "B2g", "allowed_in": "Raman", "gruneisen_parameter": 1.6, "slope_cm-1_per_GPa": 1.6, "kinetic_energy_and_motion": "Gd 90%"}, {"frequency_cm-1": 166, "symmetry": "B1u", "allowed_in": "neither Raman nor infrared", "gruneisen_parameter": 1.7, "slope_cm-1_per_GPa": 1.9, "kinetic_energy_and_motion": "Gd 28%, Sc 26%, Ba 25%"}, {"frequency_cm-1": 167, "symmetry": "A2g", "allowed_in": "neither Raman nor infrared", "gruneisen_parameter": 1.9, "slope_cm-1_per_GPa": 2.1, "kinetic_energy_and_motion": "O 83%"}, {"frequency_cm-1": 169, "symmetry": "A1g", "allowed_in": "Raman", "gruneisen_parameter": 1.1, "slope_cm-1_per_GPa": 1.2, "kinetic_energy_and_motion": "Gd 84%"}, {"frequency_cm-1": 177, "symmetry": "Eu", "allowed_in": "infrared", "gruneisen_parameter": 2.87, "slope_cm-1_per_GPa": 3.4, "kinetic_energy_and_motion": "O 50%, Gd 21%, Sc 21%"}, {"frequency_cm-1": 184, "symmetry": "B1u", "allowed_in": "neither Raman nor infrared", "gruneisen_parameter": 1.33, "slope_cm-1_per_GPa": 1.6, "kinetic_energy_and_motion": "Gd 58%, Sc 34%"}, {"frequency_cm-1": 184, "symmetry": "A2u", "allowed_in": "infrared", "gruneisen_parameter": 1.54, "slope_cm-1_per_GPa": 1.9, "kinetic_energy_and_motion": "Gd 37%, Sc 35%, O 28%"}, {"frequency_cm-1": 185, "symmetry": "A1u", "allowed_in": "neither Raman nor infrared", "gruneisen_parameter": 0.9, "slope_cm-1_per_GPa": 1.1, "kinetic_energy_and_motion": "O 99%"}, {"frequency_cm-1": 185, "symmetry": "Eu", "allowed_in": "infrared", "gruneisen_parameter": 2.33, "slope_cm-1_per_GPa": 2.9, "kinetic_energy_and_motion": "O 40%, Gd 32%, Sc 26%"}, {"frequency_cm-1": 186, "symmetry": "Eg", "allowed_in": "Raman", "gruneisen_parameter": 2.36, "slope_cm-1_per_GPa": 3.0, "kinetic_energy_and_motion": "O 42%, Sc 40%, Gd 16%"}, {"frequency_cm-1": 190, "symmetry": "Eg", "allowed_in": "Raman", "gruneisen_parameter": 2.19, "slope_cm-1_per_GPa": 2.8, "kinetic_energy_and_motion": "Sc 41%, O 39%, Gd 19%"}, {"frequency_cm-1": 214, "symmetry": "A1g", "allowed_in": "Raman", "gruneisen_parameter": 1.65, "slope_cm-1_per_GPa": 2.4, "kinetic_energy_and_motion": "O 90%"}, {"frequency_cm-1": 214, "symmetry": "B2g", "allowed_in": "Raman", "gruneisen_parameter": 1.73, "slope_cm-1_per_GPa": 2.5, "kinetic_energy_and_motion": "O 92%"}, {"frequency_cm-1": 228, "symmetry": "Eg", "allowed_in": "Raman", "gruneisen_parameter": 1.58, "slope_cm-1_per_GPa": 2.4, "kinetic_energy_and_motion": "Sc 68%, O 20%"}, {"frequency_cm-1": 238, "symmetry": "A1g", "allowed_in": "Raman", "gruneisen_parameter": 2.27, "slope_cm-1_per_GPa": 3.6, "kinetic_energy_and_motion": "Sc 64%, O 28%"}, {"frequency_cm-1": 239, "symmetry": "B2u", "allowed_in": "neither Raman nor infrared", "gruneisen_parameter": 1.04, "slope_cm-1_per_GPa": 1.7, "kinetic_energy_and_motion": "O 97%"}, {"frequency_cm-1": 240, "symmetry": "B1g", "allowed_in": "Raman", "gruneisen_parameter": 1.4, "slope_cm-1_per_GPa": 2.3, "kinetic_energy_and_motion": "O 89%"}, {"frequency_cm-1": 247, "symmetry": "B2g", "allowed_in": "Raman", "gruneisen_parameter": 2.07, "slope_cm-1_per_GPa": 3.4, "kinetic_energy_and_motion": "Sc 60%, O 28%"}, {"frequency_cm-1": 251, "symmetry": "B1u", "allowed_in": "neither Raman nor infrared", "gruneisen_parameter": 1.09, "slope_cm-1_per_GPa": 1.8, "kinetic_energy_and_motion": "O 95%"}, {"frequency_cm-1": 255, "symmetry": "Eu", "allowed_in": "infrared", "gruneisen_parameter": 1.56, "slope_cm-1_per_GPa": 2.7, "kinetic_energy_and_motion": "O 99%"}, {"frequency_cm-1": 257, "symmetry": "A2u", "allowed_in": "infrared", "gruneisen_parameter": 1.11, "slope_cm-1_per_GPa": 1.9, "kinetic_energy_and_motion": "O 96%"}, {"frequency_cm-1": 257, "symmetry": "Eu", "allowed_in": "infrared", "gruneisen_parameter": 0.99, "slope_cm-1_per_GPa": 1.7, "kinetic_energy_and_motion": "O 95%"}, {"frequency_cm-1": 268, "symmetry": "Eu", "allowed_in": "infrared", "gruneisen_parameter": 1.61, "slope_cm-1_per_GPa": 2.9, "kinetic_energy_and_motion": "O 90%"}, {"frequency_cm-1": 269, "symmetry": "Eg", "allowed_in": "Raman", "gruneisen_parameter": 0.96, "slope_cm-1_per_GPa": 1.7, "kinetic_energy_and_motion": "O 93%"}, {"frequency_cm-1": 278, "symmetry": "A1g", "allowed_in": "Raman", "gruneisen_parameter": 1.05, "slope_cm-1_per_GPa": 2.0, "kinetic_energy_and_motion": "O 95%"}, {"frequency_cm-1": 281, "symmetry": "A2g", "allowed_in": "neither Raman nor infrared", "gruneisen_parameter": 1.29, "slope_cm-1_per_GPa": 2.5, "kinetic_energy_and_motion": "O 87%"}, {"frequency_cm-1": 286, "symmetry": "B2g", "allowed_in": "Raman", "gruneisen_parameter": 1.01, "slope_cm-1_per_GPa": 2.0, "kinetic_energy_and_motion": "O 99%"}, {"frequency_cm-1": 290, "symmetry": "A2u", "allowed_in": "infrared", "gruneisen_parameter": 1.96, "slope_cm-1_per_GPa": 3.9, "kinetic_energy_and_motion": "O 56%, Sc 39%; stretches Sc–O"}, {"frequency_cm-1": 294, "symmetry": "Eu", "allowed_in": "infrared", "gruneisen_parameter": 1.28, "slope_cm-1_per_GPa": 2.5, "kinetic_energy_and_motion": "Sc 60%, O 39%"}, {"frequency_cm-1": 299, "symmetry": "Eg", "allowed_in": "Raman", "gruneisen_parameter": 1.18, "slope_cm-1_per_GPa": 2.4, "kinetic_energy_and_motion": "O 51%, Sc 49%"}, {"frequency_cm-1": 307, "symmetry": "B1u", "allowed_in": "neither Raman nor infrared", "gruneisen_parameter": 1.0, "slope_cm-1_per_GPa": 2.1, "kinetic_energy_and_motion": "O 94%"}, {"frequency_cm-1": 311, "symmetry": "Eu", "allowed_in": "infrared", "gruneisen_parameter": 1.18, "slope_cm-1_per_GPa": 2.5, "kinetic_energy_and_motion": "Sc 56%, O 42%"}, {"frequency_cm-1": 312, "symmetry": "A2u", "allowed_in": "infrared", "gruneisen_parameter": 1.05, "slope_cm-1_per_GPa": 2.2, "kinetic_energy_and_motion": "O 93%"}, {"frequency_cm-1": 313, "symmetry": "Eg", "allowed_in": "Raman", "gruneisen_parameter": 1.19, "slope_cm-1_per_GPa": 2.5, "kinetic_energy_and_motion": "O 71%, Sc 28%"}, {"frequency_cm-1": 319, "symmetry": "Eu", "allowed_in": "infrared", "gruneisen_parameter": 1.02, "slope_cm-1_per_GPa": 2.2, "kinetic_energy_and_motion": "O 52%, Sc 46%"}, {"frequency_cm-1": 325, "symmetry": "A1g", "allowed_in": "Raman", "gruneisen_parameter": 0.88, "slope_cm-1_per_GPa": 1.9, "kinetic_energy_and_motion": "O 89%"}, {"frequency_cm-1": 325, "symmetry": "Eg", "allowed_in": "Raman", "gruneisen_parameter": 0.89, "slope_cm-1_per_GPa": 2.0, "kinetic_energy_and_motion": "O 80%, Sc 20%"}, {"frequency_cm-1": 329, "symmetry": "A1u", "allowed_in": "neither Raman nor infrared", "gruneisen_parameter": 0.82, "slope_cm-1_per_GPa": 1.8, "kinetic_energy_and_motion": "O 92%"}, {"frequency_cm-1": 329, "symmetry": "B2g", "allowed_in": "Raman", "gruneisen_parameter": 0.99, "slope_cm-1_per_GPa": 2.2, "kinetic_energy_and_motion": "O 82%, Sc 17%"}, {"frequency_cm-1": 332, "symmetry": "Eu", "allowed_in": "infrared", "gruneisen_parameter": 0.73, "slope_cm-1_per_GPa": 1.6, "kinetic_energy_and_motion": "O 75%, Sc 24%"}, {"frequency_cm-1": 353, "symmetry": "B1g", "allowed_in": "Raman", "gruneisen_parameter": 0.75, "slope_cm-1_per_GPa": 1.8, "kinetic_energy_and_motion": "O 99%"}, {"frequency_cm-1": 359, "symmetry": "B1u", "allowed_in": "neither Raman nor infrared", "gruneisen_parameter": 0.78, "slope_cm-1_per_GPa": 1.9, "kinetic_energy_and_motion": "O 67%, Sc 32%"}, {"frequency_cm-1": 361, "symmetry": "B2u", "allowed_in": "neither Raman nor infrared", "gruneisen_parameter": 0.87, "slope_cm-1_per_GPa": 2.1, "kinetic_energy_and_motion": "O 71%, Sc 29%"}, {"frequency_cm-1": 368, "symmetry": "A2u", "allowed_in": "infrared", "gruneisen_parameter": 0.92, "slope_cm-1_per_GPa": 2.3, "kinetic_energy_and_motion": "Sc 55%, O 43%"}, {"frequency_cm-1": 376, "symmetry": "A1g", "allowed_in": "Raman", "gruneisen_parameter": 0.82, "slope_cm-1_per_GPa": 2.1, "kinetic_energy_and_motion": "O 95%"}, {"frequency_cm-1": 378, "symmetry": "A2g", "allowed_in": "neither Raman nor infrared", "gruneisen_parameter": 0.62, "slope_cm-1_per_GPa": 1.6, "kinetic_energy_and_motion": "O 90%"}, {"frequency_cm-1": 387, "symmetry": "B2g", "allowed_in": "Raman", "gruneisen_parameter": 0.53, "slope_cm-1_per_GPa": 1.4, "kinetic_energy_and_motion": "O 57%, Sc 40%"}, {"frequency_cm-1": 393, "symmetry": "B1u", "allowed_in": "neither Raman nor infrared", "gruneisen_parameter": 1.16, "slope_cm-1_per_GPa": 3.1, "kinetic_energy_and_motion": "Sc 60%, O 37%; stretches Sc–O"}, {"frequency_cm-1": 402, "symmetry": "A1g", "allowed_in": "Raman", "gruneisen_parameter": 0.87, "slope_cm-1_per_GPa": 2.4, "kinetic_energy_and_motion": "Sc 73%, O 22%; stretches Sc–O"}, {"frequency_cm-1": 403, "symmetry": "Eg", "allowed_in": "Raman", "gruneisen_parameter": 1.63, "slope_cm-1_per_GPa": 4.4, "kinetic_energy_and_motion": "O 98%"}, {"frequency_cm-1": 410, "symmetry": "A1u", "allowed_in": "neither Raman nor infrared", "gruneisen_parameter": 1.29, "slope_cm-1_per_GPa": 3.6, "kinetic_energy_and_motion": "Sc 88%"}, {"frequency_cm-1": 414, "symmetry": "Eu", "allowed_in": "infrared", "gruneisen_parameter": 1.65, "slope_cm-1_per_GPa": 4.6, "kinetic_energy_and_motion": "O 97%"}, {"frequency_cm-1": 420, "symmetry": "B1g", "allowed_in": "Raman", "gruneisen_parameter": 1.1, "slope_cm-1_per_GPa": 3.1, "kinetic_energy_and_motion": "Sc 85%"}, {"frequency_cm-1": 421, "symmetry": "B2u", "allowed_in": "neither Raman nor infrared", "gruneisen_parameter": 1.06, "slope_cm-1_per_GPa": 3.0, "kinetic_energy_and_motion": "Sc 67%, O 29%"}, {"frequency_cm-1": 425, "symmetry": "A2u", "allowed_in": "infrared", "gruneisen_parameter": 0.78, "slope_cm-1_per_GPa": 2.2, "kinetic_energy_and_motion": "O 64%, Sc 34%"}, {"frequency_cm-1": 426, "symmetry": "A2g", "allowed_in": "neither Raman nor infrared", "gruneisen_parameter": 1.0, "slope_cm-1_per_GPa": 2.9, "kinetic_energy_and_motion": "Sc 73%, O 22%"}, {"frequency_cm-1": 427, "symmetry": "B2g", "allowed_in": "Raman", "gruneisen_parameter": 0.79, "slope_cm-1_per_GPa": 2.3, "kinetic_energy_and_motion": "O 62%, Sc 34%"}, {"frequency_cm-1": 463, "symmetry": "Eg", "allowed_in": "Raman", "gruneisen_parameter": 2.4, "slope_cm-1_per_GPa": 7.5, "kinetic_energy_and_motion": "O 97%; stretches Sc–O"}, {"frequency_cm-1": 467, "symmetry": "B1u", "allowed_in": "neither Raman nor infrared", "gruneisen_parameter": 0.74, "slope_cm-1_per_GPa": 2.3, "kinetic_energy_and_motion": "O 88%"}, {"frequency_cm-1": 480, "symmetry": "Eu", "allowed_in": "infrared", "gruneisen_parameter": 1.7, "slope_cm-1_per_GPa": 5.5, "kinetic_energy_and_motion": "O 98%; stretches Sc–O"}, {"frequency_cm-1": 482, "symmetry": "Eg", "allowed_in": "Raman", "gruneisen_parameter": 2.07, "slope_cm-1_per_GPa": 6.8, "kinetic_energy_and_motion": "O 95%; stretches Sc–O"}, {"frequency_cm-1": 498, "symmetry": "B1u", "allowed_in": "neither Raman nor infrared", "gruneisen_parameter": 1.51, "slope_cm-1_per_GPa": 5.1, "kinetic_energy_and_motion": "O 96%; stretches Sc–O"}, {"frequency_cm-1": 500, "symmetry": "A1g", "allowed_in": "Raman", "gruneisen_parameter": 1.52, "slope_cm-1_per_GPa": 5.1, "kinetic_energy_and_motion": "O 95%; stretches Sc–O"}, {"frequency_cm-1": 502, "symmetry": "B2g", "allowed_in": "Raman", "gruneisen_parameter": 0.63, "slope_cm-1_per_GPa": 2.1, "kinetic_energy_and_motion": "O 71%, Sc 28%"}, {"frequency_cm-1": 506, "symmetry": "A1g", "allowed_in": "Raman", "gruneisen_parameter": 0.66, "slope_cm-1_per_GPa": 2.3, "kinetic_energy_and_motion": "O 70%, Sc 27%"}, {"frequency_cm-1": 516, "symmetry": "Eg", "allowed_in": "Raman", "gruneisen_parameter": 1.75, "slope_cm-1_per_GPa": 6.1, "kinetic_energy_and_motion": "O 99%; stretches Sc–O"}, {"frequency_cm-1": 517, "symmetry": "Eu", "allowed_in": "infrared", "gruneisen_parameter": 1.61, "slope_cm-1_per_GPa": 5.6, "kinetic_energy_and_motion": "O 99%; stretches Sc–O"}, {"frequency_cm-1": 526, "symmetry": "A2u", "allowed_in": "infrared", "gruneisen_parameter": 1.6, "slope_cm-1_per_GPa": 5.7, "kinetic_energy_and_motion": "O 98%; stretches Sc–O"}, {"frequency_cm-1": 535, "symmetry": "Eg", "allowed_in": "Raman", "gruneisen_parameter": 1.72, "slope_cm-1_per_GPa": 6.2, "kinetic_energy_and_motion": "O 96%; stretches Sc–O"}, {"frequency_cm-1": 535, "symmetry": "Eu", "allowed_in": "infrared", "gruneisen_parameter": 1.71, "slope_cm-1_per_GPa": 6.2, "kinetic_energy_and_motion": "O 96%; stretches Sc–O"}, {"frequency_cm-1": 556, "symmetry": "Eg", "allowed_in": "Raman", "gruneisen_parameter": 2.13, "slope_cm-1_per_GPa": 8.0, "kinetic_energy_and_motion": "O 92%; stretches Sc–O"}, {"frequency_cm-1": 557, "symmetry": "Eu", "allowed_in": "infrared", "gruneisen_parameter": 2.11, "slope_cm-1_per_GPa": 7.9, "kinetic_energy_and_motion": "O 92%; stretches Sc–O"}, {"frequency_cm-1": 638, "symmetry": "B1u", "allowed_in": "neither Raman nor infrared", "gruneisen_parameter": 1.69, "slope_cm-1_per_GPa": 7.3, "kinetic_energy_and_motion": "O 84%; stretches Sc–O"}, {"frequency_cm-1": 643, "symmetry": "A2u", "allowed_in": "infrared", "gruneisen_parameter": 1.32, "slope_cm-1_per_GPa": 5.7, "kinetic_energy_and_motion": "O 94%; stretches Sc–O"}, {"frequency_cm-1": 655, "symmetry": "B2g", "allowed_in": "Raman", "gruneisen_parameter": 1.16, "slope_cm-1_per_GPa": 5.1, "kinetic_energy_and_motion": "O 92%; stretches Sc–O"}, {"frequency_cm-1": 712, "symmetry": "Eu", "allowed_in": "infrared", "gruneisen_parameter": 1.3, "slope_cm-1_per_GPa": 6.3, "kinetic_energy_and_motion": "O 99%; stretches Sc–O"}, {"frequency_cm-1": 716, "symmetry": "Eg", "allowed_in": "Raman", "gruneisen_parameter": 1.3, "slope_cm-1_per_GPa": 6.3, "kinetic_energy_and_motion": "O 100%; stretches Sc–O"}], "bulk_modulus_GPa": 148, "percent_change_of_axes_for_1_percent_of_volume": {"a": 0.33, "c": 0.34}}, "ground_state": {"method": "r²SCAN", "program": "dft", "energy_above_hull_meV_per_atom": 0, "magnetic_order": "antiferromagnetic", "kind_of_order_is_decided_in_this_method": false}, "notes_on_the_results": {"notes": ["A separate calculation of its harmonic spectrum, by frozen waves, found no imaginary mode at its own wavevectors.", "The remaining notes are on the crystal's structure and ground state.", "The magnetic order is undecided, since the lowest states are too close to rank with confidence.", "The gap depends on the order: in r²SCAN and on the same k-points, another state, with a net moment of 3.5 μB per formula unit, has a gap that is 0.07 eV narrower."]}, "run_times": {"this_property": ["r²SCAN relaxation in a fixed cell, 6 runs (48 atoms, 64 k-points, spin-polarised): from 82 s (3 steps) to 4.2 min (5 steps) on 16 vCPUs, summing to 20 min.", "r²SCAN finite-difference Γ-point phonons with their ground state, 3 runs (48 atoms, 16 k-points, spin-polarised): 50 to 56 min each on 16 vCPUs (Intel Xeon), summing to 2.6 h.", "Together these used 48 vCPU-hours."]}}